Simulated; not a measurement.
{"formula": "UFeSi", "space_group": "Pnma", "property": "electric field gradients and quadrupole couplings", "method": {"name": "r²SCAN", "program": "dft", "known_error": "In our tests on 74 crystals, none a known magnet or with a U, 83 quadrupole couplings lay typically 10% from the measured ones, but small ones can be far off, and in four salts with nearly degenerate d orbitals Fe's Mössbauer splittings were mostly 1.6 to 3 times too large."}, "notes": ["The gradients are for atoms at rest. Vzz is the tensor's principal value of largest size.", "Spin–orbit coupling is left out, which can move the gradients at and beside U. In our tests it moved some heavy elements' by next to nothing, and Bi's in Bi₂Se₃ by over half.", "The gradients are those of the magnetic state, whose order, uneven filling of the orbitals or slight distortion can give a site a gradient or an asymmetry that the structure's symmetry forbids. Where it makes a site's atoms differ, the largest is given.", "The remaining notes are on the crystal's structure and ground state.", "A partly filled 5f shell has several states in r²SCAN, and a calculation can end in one that is up to 0.1 eV per atom above the lowest, with another gap and another ranking of the magnetic orders. In our tests, r²SCAN's volumes for metals with moments on uranium ran from 4% too small to 7% too large.", "DFT can miss strong correlation in the 5f bands of uranium, so the real states at the Fermi level may be quite different.", "r²SCAN can give a metal moments that are too large, or that the real one lacks, and can choose the wrong order."], "caution": "Some of these results are doubtful; see the notes after them.", "structure": {"cell": {"a": 7.13, "b": 4.233, "c": 6.578}, "sites": [["U", "4c", 0.0214, 0.25, 0.1781], ["Fe", "4c", 0.356, 0.25, 0.944], ["Si", "4c", 0.195, 0.25, 0.6139]], "relaxed_in": "r²SCAN", "starting_structure": "a measured one from the Crystallography Open Database"}, "values": {"sites": {"U": {"Vzz_1e21_V_per_m2": null}, "Fe": {"Vzz_1e21_V_per_m2": 1.6, "asymmetry": 0.94, "Vzz_axis": "at 88° to its shortest bond (to Si)"}, "Si": {"Vzz_1e21_V_per_m2": 1.38, "asymmetry": 0.21}}}, "ground_state": {"method": "r²SCAN", "program": "dft", "energy_above_hull_meV_per_atom": 0, "magnetic_order": "ferrimagnetic", "kind_of_order_is_decided_in_this_method": false}, "notes_on_the_results": {"notes": ["In 10²¹ V/m², Vzz comes out as +45.0 (asymmetry 0.64) at U. That isn't given as a value, since the f shell may be partly filled, and this calculation can't be relied on for which of its orbitals are filled.", "By Löwdin's projections, Fe's d orbitals hold 6.79 electrons, and dxy + dx²−y² − (dxz + dyz)/2 − dz² is +0.03, with z along the axis of Vzz. These counts move charge from anions to cations, so they compare only between sites with like neighbours, and to about 0.03 electron. A positive imbalance makes Vzz more positive, but uneven p orbitals, which aren't counted, often outweigh it.", "At Si, a coarser mesh of k-points may change the gradient by up to a quarter, or by 0.04 × 10²¹ V/m² where it is small.", "Where the asymmetry is near 1, Vzz's sign and axis say little.", "The remaining notes are on the crystal's structure and ground state.", "Started from a learned potential's guess instead, DFT relaxes the crystal into another form, with space group Pnma and 15.94 Å³ per atom, which is 3 meV per atom lower.", "The ground state's moments on uranium are the spins alone, without the orbital moments that spin–orbit coupling brings. The real moments on uranium, and their order, may be quite different, and in many such metals they vanish.", "The magnetic order is undecided, since the lowest states are too close to rank with confidence.", "Spin–orbit coupling takes the ground state's density of states at the Fermi level from 0.74 to 0.92 per eV per atom. So large a change may come from a sharp peak, and is then unreliable."]}, "run_times": {"this_property": ["r²SCAN single point with electric field gradients, 2 runs (12 atoms, spin-polarised): 69 s (450 k-points) and 2.4 min (924 k-points) on 16 vCPUs (AMD EPYC).", "r²SCAN single point (12 atoms, 480 k-points, spin-polarised): 66 s on 16 vCPUs (AMD EPYC).", "Together these used 74 vCPU-minutes."]}}